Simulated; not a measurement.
{"formula": "TmFe6Sn6", "space_group": "P6/mmm", "property": "orbital make-up of the electronic states", "method": {"name": "r²SCAN, with Löwdin's projections of the states", "program": "our DFT code", "known_error": "In our tests on 61 crystals, our DFT code and VASP agreed within 0.05 eV on a centre and 1 point on a share nine times in ten, but another choice of orbitals often changes a share by 10 to 60% of itself, and typically moves a centre by 0.1 eV, or by 0.3 for an early metal's d and 0.7 for a metal's p."}, "notes": ["Our DFT code projects the states on free atoms' orbitals, made orthogonal by Löwdin's method, and our own script averages over energy, so counts and shares are approximate.", "A shell's centre is the mean energy of the middle 80% of its filled states, over all its element's atoms, and its marks are the means around their 10% and 90% points. Its count includes its share of the bonds, so a formally empty shell has one too.", "Energies are from the Fermi level, and states are counted down to −12 eV, or −17 for Tm 5d, Sn 5s and Sn 5p. A shell may have gaps between its marks, so its centre is a mean and needn't be a level. Weight in a distant band can pull a mark far out, and the centre too.", "Densities of states are of both spins, and are converged to about 5%, except beside narrow peaks and in dips. Those at the Fermi level are averaged over about 0.1 eV, so beside a steep edge they take in its tail.", "The rest of the states lies in shells that aren't named, such as most elements' outer s, or in no orbital, as between the atoms. Most metals' empty p shells aren't projected on, so their neighbours' counts and shares take in part of that weight.", "The d shell of Tm is wide enough to take in part of the neighbours' states, so its weight in the filled states and at the Fermi level can be too high.", "These states are calculated without spin–orbit coupling, which would split Sn 5p.", "The remaining notes are on the crystal's structure and ground state.", "Tm is calculated as trivalent, with its 4f electrons held in the core, so their moment and levels are left out. Its PAW file is pslibrary's, regenerated with an added f projector that was set by agreement with VASP.", "r²SCAN puts the magnetic metals Cr, Fe and Co too low in energy beside many of their compounds, so one that has been made can seem unstable, most of all where that element is among its competing phases. r²SCAN puts grey tin, the reference for Sn, about 0.1 eV per atom too far below white tin, the metal (against the real difference in Mehl et al., arXiv:2010.07168). So a metal's formation energy can be about 0.1 eV too high for each Sn atom, as our fit to measured intermetallics also finds, with a wide scatter. That changes its energy above the hull only where elemental Sn is a competing phase.", "The ground state's values with spin–orbit coupling are our DFT code's without it, plus the changes that VASP finds in r²SCAN, since our DFT code can't add it with our PAW files that hold 4f electrons in the core.", "r²SCAN can give a metal moments that are too large, or that the real one lacks, and can choose the wrong order."], "values": {"filled_shells": {"Tm 5d": {"electrons_per_atom": 2.6, "centre_eV": -2.99, "lower_mark_eV": -8.0, "upper_mark_eV": -0.6}, "Fe 3d": {"electrons_per_atom": 6.8, "centre_eV": -2.91, "lower_mark_eV": -4.6, "upper_mark_eV": -1.0}, "Sn 5s": {"electrons_per_atom": 1.4, "centre_eV": -8.11, "lower_mark_eV": -10.9, "upper_mark_eV": -3.4}, "Sn 5p": {"electrons_per_atom": 2.9, "centre_eV": -3.86, "lower_mark_eV": -8.0, "upper_mark_eV": -1.2}}, "states_at_the_fermi_level_per_eV_per_atom": 0.42, "mean_states_per_eV_per_atom_in_ranges_from_the_fermi_level": {"−1.5 to 0 eV": 0.64, "−0.3 to 0 eV": 0.29, "0 to 0.3 eV": 0.45, "0 to 1.5 eV": 0.83}, "shares_at_the_fermi_level_percent": {"Fe 3d": 59, "Sn 5p": 18, "Tm 5d": 13, "Sn 5s": 4, "the rest": 5}, "states_at_the_fermi_level_per_eV_per_atom_of_its_element": {"Tm 5d": 0.71, "Fe 3d": 0.54, "Sn 5s": 0.038, "Sn 5p": 0.17}}, "structure": {"cell": {"a": 5.402, "c": 8.936}, "sites": [["Tm", "1a", 0, 0, 0], ["Fe", "6i", 0.5, 0, 0.2469], ["Sn", "2c", "1/3", "2/3", 0], ["Sn", "2d", "1/3", "2/3", 0.5], ["Sn", "2e", 0, 0, 0.3354]], "relaxed_in": "r²SCAN", "starting_structure": "a calculated one from the Materials Project"}, "ground_state": {"method": "r²SCAN", "program": "our DFT code", "energy_above_hull_meV_per_atom": 61, "magnetic_order_without_4f_moments": "antiferromagnetic"}, "notes_on_the_results": {"notes": ["Within 1.5 eV of the Fermi level the density of states, per eV and atom and averaged over about 0.1 eV, is highest (1.40) at +1.15 eV. Within 1.5 eV of the Fermi level it is lowest (0.25) at −0.20 eV."]}, "run_times": {"this_property": ["Our DFT code, r²SCAN single point with density of states (13 atoms, 256 k-points, 1,568-point k-mesh for the density of states, spin-polarised): 87 s on 16 vCPUs (AMD EPYC)."]}}